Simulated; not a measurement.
{"formula": "Tl2BaThS4", "space_group": "P2/m", "property": "band gap", "method": {"name": "HSE06, without phonons or spin–orbit coupling, but for the values that name the coupling", "program": "dft", "known_error": "In our tests on 56 compounds of Tl, Pb or Bi, HSE06 without spin–orbit coupling missed the measured gap by 0.5 eV on average, and was usually too wide."}, "notes": ["HSE06's band edges were sought on its k-mesh, at points where the ground state's bands lie at or near their edges, and where its own levels pointed to a narrower gap. So a place that symmetry doesn't fix is usually taken from those bands, and is only rough.", "The change that spin–orbit coupling makes to the gap is from HSE06 made self-consistent with it.", "In our tests on 16 gaps under 4 eV, HSE06 with the coupling was 0.2 eV narrower than measured on average, and it can be 1 eV narrower in an ionic crystal.", "Coordinates of k are in the reciprocal axes of the conventional cell."], "values": {"band_gap_eV": 2.16, "gap_type": "indirect", "valence_top_at": "zone-boundary point k = (0, 0, 0.5)", "conduction_bottom_at": "near k = (0.44, 0.35, −0.44)", "least_direct_gap_eV": 2.24, "least_direct_gap_at": "zone-boundary point k = (0, 0, 0.5)", "band_gap_with_spin_orbit_eV": 1.93, "least_direct_gap_with_spin_orbit_eV": 2.1}, "structure": {"cell": {"a": 7.626, "b": 4.304, "c": 7.735, "beta": 108.82}, "sites": [["Tl", "1a", 0, 0, 0], ["Tl", "1e", 0.5, 0.5, 0], ["Ba", "1f", 0, 0.5, 0.5], ["Th", "1g", 0.5, 0, 0.5], ["S", "2m", 0.2737, 0, 0.7132], ["S", "2n", 0.2887, 0.5, 0.2914]], "relaxed_in": "r²SCAN+rVV10", "starting_structure": "a calculated one from the Alexandria database"}, "ground_state": {"method": "r²SCAN+rVV10", "program": "dft", "energy_above_hull_meV_per_atom": 70, "band_gap_eV": 1.75, "band_gap_with_spin_orbit_eV": 1.52, "magnetic_order": "none"}, "run_times": {"this_property": ["HSE06 single point with band energies, 2 runs (8 atoms): 10 s (16 k-points, bands at 2 k-points) and 35 s (48 k-points, bands at 9 k-points) on 16 vCPUs (Intel Xeon).", "HSE06+SOC single point with band energies (8 atoms, 16 k-points, bands at 2 k-points): 1.9 min on 16 vCPUs (Intel Xeon).", "Together these used 42 vCPU-minutes."]}}